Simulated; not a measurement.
{"material": "Hf₂Ga on Si(001)", "family": "metallic compounds on silicon and germanium", "design": {"semiconductor": "Si", "face": "(001)", "contact": "Hf2Ga"}, "name": "Hf₂Ga on Si(001)", "semiconductor": "Si", "semiconductor_face": "(001)", "contact": "Hf2Ga", "contact_structure": "relaxed from COD 1524524", "contact_space_group": "I4/mcm", "spin": "none, so any magnetic order is left out", "terminating_element": null, "segregated_element": null, "method": "Periodic cells of alternating semiconductor and contact, each with two interfaces and its own orientation of the contact, which takes the strain. The learned potential PET-MAD chose each cell's endings and arrangement. Our DFT code then relaxed all but the semiconductor's middle in r²SCAN (PAW, 480 eV). A barrier joins r²SCAN's Fermi level to the bulk's HSE06 band edges through the electrostatic potential in that middle, with spin–orbit coupling in the valence edge. It and the interface energy are means of the cell's two interfaces. The interface energy is against the bulk semiconductor and the strained contact, whose strain energy is the learned potential's, at the chemical potentials given, which are in the middle of any range that is left free, and against the pure element for any added atoms. That with no reservoir has each cell at the potentials that favour it least, of those that the two crystals allow. A relaxation has settled once its forces are under 0.12 eV/Å and the next step promises under 0.03 eV, or once they are under 0.35 eV/Å and two steps have gained under 0.03 eV.", "check_against_measurements": {"summary": "This method failed its comparison with measurements on such contacts. Against published barriers of 12 compound contacts on Si and Ge, half of them sputtered nitrides and most with one reading, it was 0.30 eV off (root mean square). The difference between two contacts was 0.36 eV off, which is worse than the 0.26 eV of predicting none, and had the right sign in only 7 of 18 pairs that differ by 0.2 eV or more. Three of the nitrides, including the worst miss, had an amorphous layer at the interface, which the calculation lacks, but it fails without them too. SiGe and interface energies are unchecked. So these values are this method's, and aren't known to be a real contact's.", "properties": {}}, "notes": ["every interface is clean and at 0 K; the search lets the outer 3 to 4 Å of each crystal mix, which for a reactive metal can take up most or all of the contact, as that may be only 11 Å thick", "the search is short and can miss the lowest arrangement, and the barriers have no image lowering or band bending", "the k-mesh is shifted to leave out the zone's centre, so states at a band's very edge aren't sampled; a negative barrier means that the Fermi level lies in the band, and its size is rough", "VASP supplied the band edges' small steps from the k-mesh to the true extrema, and the spin–orbit shift"], "caution": "Some of these results are doubtful; see the notes after them.", "electron_barrier_eV": 0.24, "hole_barrier_eV": 0.88, "hse06_band_gap_eV": 1.12, "interface_energy_J_per_m2": 0.14, "interface_energy_with_no_reservoir_J_per_m2": 0.49, "values_are": "means over the cells", "cells_without_a_result": 0, "barrier_standard_error_eV": 0.08, "barrier_standard_error_is": "from the 0.14 eV by which such a contact's cells usually scatter", "chemical_potentials_against_the_elements_eV": {"Si": 0.0, "Hf": -0.35, "Ga": -0.7}, "cells": [{"contact_face": "(110)", "contact_strains_percent": [1.4, -2.2], "area_angstrom2": 74.0, "formula": "Ga18Hf46Si89", "electron_barrier_eV": 0.1, "hole_barrier_eV": 1.02, "interface_energy_J_per_m2": 0.05, "depth_of_the_deepest_atom_whose_bonding_differs_from_the_bulks_angstrom": 4.2, "k_mesh": [6, 2, 1], "largest_force_eV_per_angstrom": 0.054, "relaxation_settled": true, "thickest_mixed_layer_angstrom": 4.1, "contact_atoms": 64, "contact_atoms_over_3.6_angstrom_from_the_semiconductors": 30, "structure_from_the_learned_potential": {"lattice_angstrom": [[3.846, 3.846, 0.0], [-11.539, 7.693, 0.0], [2.039, -2.26, 40.042]], "species": ["Ga", "Ga", "Ga", "Ga", "Ga", "Ga", "Hf", "Hf", "Hf", "Si", "Si", "Hf", "Hf", "Hf", "Si", "Hf", "Hf", "Si", "Si", "Hf", "Hf", "Si", "Hf", "Si", "Si", "Si", "Si", "Si", "Si", "Si", "Si", "Si", "Si", "Si", "Si", "Si", "Si", "Si", "Si", "Si", "Si", "Si", "Si", "Si", "Si", "Si", "Si", "Si", "Si", "Si", "Si", "Si", "Si", "Si", "Si", "Si", "Si", "Si", "Si", "Si", "Si", "Si", "Si", "Si", "Si", "Si", "Si", "Si", "Si", "Si", "Si", "Si", "Si", "Si", "Si", "Si", "Si", "Si", "Si", "Si", "Si", "Si", "Si", "Si", "Si", "Si", "Si", "Si", "Si", "Si", "Si", "Si", "Si", "Si", "Si", "Si", "Si", "Hf", "Hf", "Si", "Si", "Si", "Si", "Hf", "Si", "Si", "Si", "Si", "Hf", "Hf", "Hf", "Hf", "Hf", "Si", "Hf", "Hf", "Hf", "Ga", "Ga", "Ga", "Ga", "Ga", "Ga", "Hf", "Hf", "Hf", "Hf", "Hf", "Hf", "Hf", "Hf", "Hf", "Hf", "Hf", "Hf", "Ga", "Ga", "Ga", "Ga", "Ga", "Ga", "Hf", "Hf", "Hf", "Hf", "Hf", "Hf", "Hf", "Hf", "Hf", "Hf", "Hf", "Hf"], "cartesian_positions_angstrom": [[2.302, 4.968, -15.646], [-3.046, 6.002, -15.49], [-10.631, 8.042, -15.461], [-8.139, 7.283, -15.318], [-0.568, 5.303, -15.277], [-5.591, 6.732, -15.246], [-8.715, 10.029, -14.881], [-3.599, 8.604, -14.469], [-2.57, 3.307, -14.372], [-1.481, 7.09, -13.618], [1.319, 4.2, -13.601], [-6.237, 10.34, -13.153], [-0.004, 1.696, -13.142], [-4.154, 5.782, -12.98], [-8.868, 8.958, -12.589], [-6.997, 7.099, -12.488], [-0.91, 4.688, -12.276], [-4.644, 8.399, -12.029], [-3.328, 3.487, -11.738], [-2.2, 7.81, -11.127], [2.264, 3.541, -11.164], [-7.27, 9.319, -10.727], [-9.73, 7.809, -10.484], [-0.198, 2.121, -10.475], [-3.74, 5.626, -10.36], [-7.675, 5.904, -10.146], [0.135, 5.648, -10.105], [-1.884, 5.732, -8.885], [-5.669, 5.687, -8.863], [1.742, 2.092, -8.857], [-5.76, 9.541, -8.818], [-1.831, 1.99, -8.797], [-9.644, 7.722, -7.529], [-1.918, 7.65, -7.474], [-5.754, 7.627, -7.497], [1.935, 3.918, -7.439], [-1.912, 3.878, -7.445], [3.861, 3.844, -6.115], [-3.841, 7.685, -6.122], [-7.701, 7.694, -6.157], [0.002, 3.862, -6.099], [-3.846, 3.841, -6.117], [0.0, 1.923, -4.76], [-7.693, 5.77, -4.76], [-7.693, 9.616, -4.76], [0.0, 5.77, -4.76], [-3.846, 5.77, -4.76], [-5.77, 9.616, -3.4], [-1.923, 5.77, -3.4], [-5.77, 5.77, -3.4], [1.923, 1.923, -3.4], [-1.923, 1.923, -3.4], [-9.616, 7.693, -2.04], [-1.923, 7.693, -2.04], [-5.77, 7.693, -2.04], [1.923, 3.846, -2.04], [-1.923, 3.846, -2.04], [-3.846, 7.693, -0.68], [0.0, 3.846, -0.68], [-3.846, 3.846, -0.68], [-7.693, 7.693, -0.68], [3.846, 3.846, -0.68], [-7.693, 5.77, 0.68], [0.0, 5.77, 0.68], [-3.846, 5.77, 0.68], [-7.693, 9.616, 0.68], [0.0, 1.923, 0.68], [-1.923, 5.77, 2.04], [1.923, 1.923, 2.04], [-1.923, 1.923, 2.04], [-5.77, 5.77, 2.04], [-5.77, 9.616, 2.04], [-1.923, 7.693, 3.4], [1.923, 3.846, 3.4], [-1.923, 3.846, 3.4], [-5.77, 7.693, 3.4], [-9.616, 7.693, 3.4], [0.0, 3.846, 4.76], [-7.693, 7.693, 4.76], [3.846, 3.846, 4.76], [-3.846, 3.846, 4.76], [-3.846, 7.693, 4.76], [0.021, 5.761, 6.154], [-7.719, 9.622, 6.119], [-0.01, 1.923, 6.14], [-3.825, 5.779, 6.096], [-7.722, 5.76, 6.069], [-5.777, 9.657, 7.43], [-5.794, 5.69, 7.383], [-9.618, 9.568, 7.497], [-1.927, 5.811, 7.505], [-1.91, 1.933, 7.556], [-5.921, 7.672, 8.644], [2.056, 3.799, 8.848], [-1.958, 3.888, 8.918], [-9.57, 7.671, 8.971], [-5.691, 3.848, 8.972], [-3.965, 6.111, 9.519], [-7.787, 5.403, 9.598], [0.046, 3.89, 10.086], [-7.484, 7.949, 10.365], [-7.574, 11.347, 10.45], [-3.814, 3.594, 10.469], [1.771, 2.071, 11.054], [-4.373, 7.708, 11.737], [0.598, 5.466, 11.726], [-9.158, 7.431, 12.014], [-3.87, 5.413, 12.146], [-1.591, 3.788, 12.371], [-6.819, 6.104, 12.513], [-6.625, 9.127, 12.643], [-1.626, 7.055, 12.726], [3.242, 4.216, 12.952], [0.707, 2.796, 13.408], [-9.236, 8.467, 14.385], [0.762, 5.595, 14.369], [-4.271, 7.072, 14.378], [-3.586, 4.358, 14.941], [-8.65, 5.806, 15.019], [-6.123, 5.046, 15.026], [-7.3, 10.328, 15.11], [-1.101, 3.734, 15.144], [1.826, 3.344, 15.432], [-6.727, 7.684, 16.003], [-1.7, 6.34, 16.035], [-0.148, 1.361, 16.114], [0.409, 4.334, 17.555], [-9.641, 6.959, 17.496], [-4.592, 5.599, 17.408], [-8.764, 9.702, 17.564], [-3.76, 8.386, 17.452], [-2.521, 3.23, 17.507], [-0.321, 1.256, 19.011], [-6.689, 7.664, 18.936], [-1.636, 6.358, 18.953], [1.591, 3.18, 19.857], [-4.758, 9.592, 19.838], [-3.555, 4.433, 19.85], [-1.009, 3.801, 19.929], [-7.326, 10.246, 19.907], [-6.072, 5.084, 19.855], [0.925, 5.722, 20.808], [-9.258, 8.324, 20.767], [-4.148, 7.006, 20.763], [-2.084, 4.986, 22.276], [3.002, 3.701, 22.246], [-7.088, 6.279, 22.238], [0.096, 2.622, 22.268], [-6.242, 9.046, 22.193], [-5.011, 3.897, 22.288], [0.941, 5.696, 23.748], [-9.165, 8.389, 23.678], [-4.157, 7.011, 23.641]]}, "structure_relaxed_in_r2scan": {"lattice_angstrom": [[3.846, 3.846, 0.0], [-11.539, 7.693, 0.0], [2.081, -2.29, 40.01]], "species": ["Ga", "Ga", "Ga", "Ga", "Ga", "Ga", "Hf", "Hf", "Hf", "Si", "Si", "Hf", "Hf", "Hf", "Si", "Hf", "Hf", "Si", "Si", "Hf", "Hf", "Si", "Hf", "Si", "Si", "Si", "Si", "Si", "Si", "Si", "Si", "Si", "Si", "Si", "Si", "Si", "Si", "Si", "Si", "Si", "Si", "Si", "Si", "Si", "Si", "Si", "Si", "Si", "Si", "Si", "Si", "Si", "Si", "Si", "Si", "Si", "Si", "Si", "Si", "Si", "Si", "Si", "Si", "Si", "Si", "Si", "Si", "Si", "Si", "Si", "Si", "Si", "Si", "Si", "Si", "Si", "Si", "Si", "Si", "Si", "Si", "Si", "Si", "Si", "Si", "Si", "Si", "Si", "Si", "Si", "Si", "Si", "Si", "Si", "Si", "Si", "Si", "Hf", "Hf", "Si", "Si", "Si", "Si", "Hf", "Si", "Si", "Si", "Si", "Hf", "Hf", "Hf", "Hf", "Hf", "Si", "Hf", "Hf", "Hf", "Ga", "Ga", "Ga", "Ga", "Ga", "Ga", "Hf", "Hf", "Hf", "Hf", "Hf", "Hf", "Hf", "Hf", "Hf", "Hf", "Hf", "Hf", "Ga", "Ga", "Ga", "Ga", "Ga", "Ga", "Hf", "Hf", "Hf", "Hf", "Hf", "Hf", "Hf", "Hf", "Hf", "Hf", "Hf", "Hf"], "cartesian_positions_angstrom": [[2.283, 4.967, -15.612], [-3.072, 6.037, -15.484], [-10.668, 8.045, -15.455], [-8.169, 7.295, -15.313], [-0.561, 5.328, -15.268], [-5.62, 6.75, -15.258], [-8.758, 10.011, -14.852], [-3.607, 8.624, -14.465], [-2.569, 3.355, -14.394], [-1.496, 7.09, -13.652], [1.276, 4.211, -13.577], [-6.242, 10.394, -13.15], [-0.038, 1.718, -13.115], [-4.212, 5.782, -12.998], [-8.935, 9.017, -12.56], [-7.042, 7.161, -12.512], [-0.95, 4.703, -12.224], [-4.683, 8.408, -12.049], [-3.321, 3.547, -11.735], [-2.224, 7.848, -11.195], [2.211, 3.599, -11.092], [-7.323, 9.374, -10.735], [-9.647, 7.788, -10.442], [-0.148, 2.108, -10.44], [-3.738, 5.638, -10.4], [-7.671, 5.877, -10.181], [0.13, 5.715, -10.097], [-1.903, 5.734, -8.891], [-5.677, 5.678, -8.873], [1.723, 2.066, -8.814], [-5.783, 9.511, -8.837], [-1.817, 2.013, -8.802], [-9.644, 7.705, -7.528], [-1.912, 7.655, -7.477], [-5.748, 7.616, -7.499], [1.944, 3.926, -7.449], [-1.903, 3.888, -7.434], [3.869, 3.842, -6.116], [-3.836, 7.685, -6.124], [-7.702, 7.687, -6.161], [0.015, 3.864, -6.101], [-3.844, 3.84, -6.109], [0.0, 1.923, -4.76], [-7.693, 5.77, -4.76], [-7.693, 9.616, -4.76], [0.0, 5.77, -4.76], [-3.846, 5.77, -4.76], [-5.77, 9.616, -3.4], [-1.923, 5.77, -3.4], [-5.77, 5.77, -3.4], [1.923, 1.923, -3.4], [-1.923, 1.923, -3.4], [-9.616, 7.693, -2.04], [-1.923, 7.693, -2.04], [-5.77, 7.693, -2.04], [1.923, 3.846, -2.04], [-1.923, 3.846, -2.04], [-3.846, 7.693, -0.68], [0.0, 3.846, -0.68], [-3.846, 3.846, -0.68], [-7.693, 7.693, -0.68], [3.846, 3.846, -0.68], [-7.693, 5.77, 0.68], [0.0, 5.77, 0.68], [-3.846, 5.77, 0.68], [-7.693, 9.616, 0.68], [0.0, 1.923, 0.68], [-1.923, 5.77, 2.04], [1.923, 1.923, 2.04], [-1.923, 1.923, 2.04], [-5.77, 5.77, 2.04], [-5.77, 9.616, 2.04], [-1.923, 7.693, 3.4], [1.923, 3.846, 3.4], [-1.923, 3.846, 3.4], [-5.77, 7.693, 3.4], [-9.616, 7.693, 3.4], [0.0, 3.846, 4.76], [-7.693, 7.693, 4.76], [3.846, 3.846, 4.76], [-3.846, 3.846, 4.76], [-3.846, 7.693, 4.76], [0.041, 5.761, 6.149], [-7.735, 9.625, 6.099], [-0.014, 1.929, 6.129], [-3.809, 5.79, 6.119], [-7.761, 5.758, 6.076], [-5.835, 9.635, 7.442], [-5.819, 5.69, 7.345], [-9.63, 9.565, 7.475], [-1.871, 5.817, 7.527], [-1.894, 1.956, 7.566], [-5.997, 7.649, 8.677], [2.048, 3.8, 8.812], [-1.948, 3.887, 8.974], [-9.6, 7.719, 8.98], [-5.688, 3.892, 8.982], [-3.995, 6.08, 9.384], [-7.815, 5.407, 9.486], [0.076, 3.95, 10.09], [-7.6, 7.921, 10.4], [-7.58, 11.47, 10.464], [-3.814, 3.621, 10.534], [1.798, 2.144, 11.074], [-4.363, 7.7, 11.64], [0.735, 5.438, 11.767], [-9.335, 7.473, 12.077], [-3.72, 5.452, 12.059], [-1.541, 3.788, 12.389], [-7.026, 6.11, 12.568], [-6.613, 9.086, 12.685], [-1.478, 7.096, 12.811], [3.292, 4.19, 12.979], [0.716, 2.77, 13.447], [-9.218, 8.412, 14.454], [0.81, 5.56, 14.411], [-4.276, 6.997, 14.27], [-3.562, 4.332, 14.956], [-8.63, 5.734, 15.034], [-6.137, 5.015, 15.015], [-7.282, 10.27, 15.149], [-1.07, 3.707, 15.169], [1.837, 3.294, 15.464], [-6.679, 7.627, 16.003], [-1.686, 6.305, 15.994], [-0.154, 1.313, 16.14], [0.448, 4.32, 17.575], [-9.653, 6.887, 17.513], [-4.583, 5.56, 17.399], [-8.787, 9.631, 17.581], [-3.725, 8.339, 17.454], [-2.475, 3.188, 17.531], [-0.306, 1.223, 19.01], [-6.677, 7.626, 18.939], [-1.617, 6.335, 18.934], [1.605, 3.149, 19.871], [-4.746, 9.552, 19.838], [-3.541, 4.416, 19.838], [-0.987, 3.774, 19.923], [-7.33, 10.209, 19.897], [-6.056, 5.052, 19.848], [0.945, 5.7, 20.793], [-9.259, 8.281, 20.752], [-4.129, 6.979, 20.761], [-2.078, 4.968, 22.242], [3.04, 3.701, 22.237], [-7.086, 6.246, 22.219], [0.13, 2.6, 22.258], [-6.246, 9.016, 22.181], [-4.992, 3.867, 22.268], [0.995, 5.69, 23.728], [-9.175, 8.366, 23.644], [-4.142, 6.974, 23.643]]}}, {"contact_face": "(110)", "contact_strains_percent": [3.3, -4.0], "area_angstrom2": 74.0, "formula": "Ga18Hf43Si95", "electron_barrier_eV": 0.34, "hole_barrier_eV": 0.78, "interface_energy_J_per_m2": 0.1, "k_mesh": [6, 2, 1], "largest_force_eV_per_angstrom": 0.102, "relaxation_settled": true, "thickest_mixed_layer_angstrom": 4.0, "contact_atoms": 61, "contact_atoms_over_3.6_angstrom_from_the_semiconductors": 35, "structure_from_the_learned_potential": {"lattice_angstrom": [[3.846, 3.846, 0.0], [-11.539, 7.693, 0.0], [-7.5, 1.998, 41.173]], "species": ["Ga", "Ga", "Ga", "Ga", "Ga", "Ga", "Hf", "Hf", "Hf", "Si", "Si", "Hf", "Hf", "Hf", "Hf", "Si", "Si", "Si", "Hf", "Si", "Si", "Si", "Si", "Si", "Si", "Si", "Si", "Si", "Si", "Si", "Si", "Si", "Si", "Si", "Si", "Si", "Si", "Si", "Si", "Si", "Si", "Si", "Si", "Si", "Si", "Si", "Si", "Si", "Si", "Si", "Si", "Si", "Si", "Si", "Si", "Si", "Si", "Si", "Si", "Si", "Si", "Si", "Si", "Si", "Si", "Si", "Si", "Si", "Si", "Si", "Si", "Si", "Si", "Si", "Si", "Si", "Si", "Si", "Si", "Si", "Si", "Si", "Si", "Si", "Si", "Si", "Si", "Si", "Si", "Si", "Si", "Si", "Si", "Si", "Si", "Si", "Si", "Si", "Si", "Hf", "Si", "Si", "Si", "Si", "Si", "Hf", "Hf", "Si", "Si", "Si", "Si", "Hf", "Hf", "Hf", "Hf", "Hf", "Si", "Hf", "Hf", "Hf", "Ga", "Ga", "Ga", "Ga", "Ga", "Ga", "Hf", "Hf", "Hf", "Hf", "Hf", "Hf", "Hf", "Hf", "Hf", "Hf", "Hf", "Hf", "Ga", "Ga", "Ga", "Ga", "Ga", "Ga", "Hf", "Hf", "Hf", "Hf", "Hf", "Hf", "Hf", "Hf", "Hf", "Hf", "Hf", "Hf"], "cartesian_positions_angstrom": [[0.917, 1.141, -15.49], [2.841, 3.051, -15.469], [-2.267, 4.261, -14.688], [-7.478, 5.681, -14.698], [-5.559, 7.591, -14.683], [-0.33, 6.198, -14.64], [0.456, 3.542, -14.074], [-6.331, 10.298, -14.04], [-4.895, 4.978, -13.665], [-0.563, 0.787, -13.568], [-9.121, 9.16, -13.549], [-7.395, 7.504, -12.483], [-2.225, 2.39, -12.418], [-4.048, 8.1, -12.354], [-1.932, 5.689, -12.268], [0.032, 3.836, -11.473], [-6.094, 9.76, -11.494], [-4.09, 3.993, -11.334], [2.806, 3.049, -11.497], [-0.08, 1.647, -10.385], [-3.95, 6.136, -10.325], [-7.669, 6.06, -10.141], [-0.018, 5.81, -10.083], [-7.633, 8.687, -9.99], [1.863, 1.881, -8.963], [-2.036, 5.818, -8.888], [-1.856, 1.93, -8.826], [-5.729, 5.844, -8.807], [-5.739, 9.55, -8.779], [1.913, 3.804, -7.526], [-1.938, 3.878, -7.511], [-9.67, 7.681, -7.508], [-5.744, 3.882, -7.511], [-5.701, 7.682, -7.379], [3.817, 3.844, -6.126], [-3.778, 7.697, -6.085], [-7.709, 7.695, -6.134], [-0.008, 3.848, -6.146], [-3.84, 3.845, -6.13], [0.0, 1.923, -4.76], [-7.693, 5.77, -4.76], [-7.693, 9.616, -4.76], [0.0, 5.77, -4.76], [-3.846, 5.77, -4.76], [-5.77, 9.616, -3.4], [-1.923, 5.77, -3.4], [-5.77, 5.77, -3.4], [1.923, 1.923, -3.4], [-1.923, 1.923, -3.4], [-9.616, 7.693, -2.04], [-1.923, 7.693, -2.04], [-5.77, 7.693, -2.04], [1.923, 3.846, -2.04], [-1.923, 3.846, -2.04], [-3.846, 7.693, -0.68], [0.0, 3.846, -0.68], [-3.846, 3.846, -0.68], [-7.693, 7.693, -0.68], [3.846, 3.846, -0.68], [-7.693, 5.77, 0.68], [0.0, 5.77, 0.68], [-3.846, 5.77, 0.68], [-7.693, 9.616, 0.68], [0.0, 1.923, 0.68], [-1.923, 5.77, 2.04], [1.923, 1.923, 2.04], [-1.923, 1.923, 2.04], [-5.77, 5.77, 2.04], [-5.77, 9.616, 2.04], [-1.923, 7.693, 3.4], [1.923, 3.846, 3.4], [-1.923, 3.846, 3.4], [-5.77, 7.693, 3.4], [-9.616, 7.693, 3.4], [0.0, 3.846, 4.76], [-7.693, 7.693, 4.76], [3.846, 3.846, 4.76], [-3.846, 3.846, 4.76], [-3.846, 7.693, 4.76], [-0.002, 5.777, 6.112], [-7.682, 9.597, 6.115], [0.027, 1.928, 6.129], [-3.876, 5.766, 6.119], [-7.708, 5.778, 6.138], [-1.94, 5.811, 7.447], [-1.923, 1.919, 7.46], [-9.577, 9.559, 7.492], [-5.787, 9.614, 7.506], [-5.784, 5.775, 7.508], [1.992, 3.829, 8.774], [-2.009, 3.885, 8.777], [-5.714, 7.693, 8.864], [-1.991, 7.688, 8.89], [-9.684, 7.653, 8.928], [0.022, 3.519, 9.956], [-7.663, 7.557, 10.146], [-3.93, 3.88, 10.249], [-0.09, 0.186, 10.366], [-3.87, 7.683, 10.398], [-1.717, 5.55, 10.995], [-7.852, 9.531, 11.352], [0.979, 4.795, 11.71], [-7.342, 5.809, 11.722], [-4.382, 5.789, 11.842], [-5.771, 9.509, 12.29], [-0.413, 2.337, 12.277], [-3.344, 3.347, 12.797], [-9.458, 9.469, 13.069], [-11.046, 7.775, 13.14], [-0.765, 4.88, 13.374], [-5.32, 7.578, 13.58], [-5.975, 4.832, 14.055], [1.846, 4.239, 14.291], [-3.114, 5.761, 14.356], [-8.313, 6.684, 14.419], [-7.304, 9.522, 14.538], [-1.501, 3.205, 14.881], [1.07, 1.186, 15.59], [-0.195, 6.331, 15.722], [-5.329, 7.617, 16.151], [-4.642, 5.04, 16.667], [-2.667, 7.062, 16.674], [0.469, 3.724, 16.727], [-7.971, 8.213, 16.821], [-5.956, 10.239, 16.831], [-1.464, 1.743, 16.828], [2.99, 3.071, 17.642], [-2.078, 4.404, 17.594], [-7.229, 5.7, 17.731], [-4.983, 3.499, 19.028], [0.078, 2.241, 19.136], [-6.376, 8.647, 19.198], [-4.285, 6.642, 19.032], [0.826, 5.259, 19.156], [-9.45, 7.885, 19.201], [-2.078, 4.384, 20.525], [3.001, 3.12, 20.612], [-7.276, 5.726, 20.613], [-2.733, 6.971, 21.347], [-1.416, 1.816, 21.557], [-7.93, 8.287, 21.61], [-4.658, 5.062, 21.344], [0.474, 3.718, 21.575], [-6.004, 10.225, 21.604], [-5.324, 7.642, 22.339], [-0.156, 6.319, 22.31], [1.088, 1.205, 22.635], [-3.031, 5.34, 23.579], [1.998, 4.153, 24.045], [-8.318, 6.752, 24.001], [-6.281, 4.764, 23.575], [-1.028, 3.329, 23.985], [-7.52, 9.797, 24.084], [-0.114, 6.289, 25.238], [1.096, 1.199, 25.667], [-5.382, 7.655, 25.262]]}, "structure_relaxed_in_r2scan": {"lattice_angstrom": [[3.846, 3.846, 0.0], [-11.539, 7.693, 0.0], [-7.516, 1.996, 41.143]], "species": ["Ga", "Ga", "Ga", "Ga", "Ga", "Ga", "Hf", "Hf", "Hf", "Si", "Si", "Hf", "Hf", "Hf", "Hf", "Si", "Si", "Si", "Hf", "Si", "Si", "Si", "Si", "Si", "Si", "Si", "Si", "Si", "Si", "Si", "Si", "Si", "Si", "Si", "Si", "Si", "Si", "Si", "Si", "Si", "Si", "Si", "Si", "Si", "Si", "Si", "Si", "Si", "Si", "Si", "Si", "Si", "Si", "Si", "Si", "Si", "Si", "Si", "Si", "Si", "Si", "Si", "Si", "Si", "Si", "Si", "Si", "Si", "Si", "Si", "Si", "Si", "Si", "Si", "Si", "Si", "Si", "Si", "Si", "Si", "Si", "Si", "Si", "Si", "Si", "Si", "Si", "Si", "Si", "Si", "Si", "Si", "Si", "Si", "Si", "Si", "Si", "Si", "Si", "Hf", "Si", "Si", "Si", "Si", "Si", "Hf", "Hf", "Si", "Si", "Si", "Si", "Hf", "Hf", "Hf", "Hf", "Hf", "Si", "Hf", "Hf", "Hf", "Ga", "Ga", "Ga", "Ga", "Ga", "Ga", "Hf", "Hf", "Hf", "Hf", "Hf", "Hf", "Hf", "Hf", "Hf", "Hf", "Hf", "Hf", "Ga", "Ga", "Ga", "Ga", "Ga", "Ga", "Hf", "Hf", "Hf", "Hf", "Hf", "Hf", "Hf", "Hf", "Hf", "Hf", "Hf", "Hf"], "cartesian_positions_angstrom": [[0.923, 1.154, -15.516], [2.858, 3.05, -15.442], [-2.263, 4.256, -14.674], [-7.461, 5.67, -14.732], [-5.547, 7.591, -14.702], [-0.337, 6.212, -14.629], [0.451, 3.565, -14.102], [-6.291, 10.269, -14.102], [-4.897, 4.976, -13.717], [-0.53, 0.849, -13.583], [-9.115, 9.08, -13.559], [-7.361, 7.475, -12.518], [-2.249, 2.389, -12.437], [-4.054, 8.108, -12.381], [-1.915, 5.698, -12.27], [0.006, 3.805, -11.508], [-6.122, 9.761, -11.573], [-4.12, 4.018, -11.353], [2.835, 3.039, -11.557], [-0.128, 1.632, -10.33], [-3.947, 6.184, -10.338], [-7.669, 6.072, -10.138], [-0.027, 5.811, -10.099], [-7.588, 8.686, -10.007], [1.872, 1.884, -8.968], [-2.053, 5.816, -8.883], [-1.896, 1.937, -8.793], [-5.719, 5.839, -8.806], [-5.737, 9.536, -8.756], [1.895, 3.801, -7.52], [-1.948, 3.887, -7.496], [-9.668, 7.683, -7.506], [-5.742, 3.877, -7.507], [-5.69, 7.675, -7.364], [3.815, 3.845, -6.128], [-3.772, 7.691, -6.077], [-7.71, 7.695, -6.135], [-0.013, 3.849, -6.136], [-3.846, 3.847, -6.121], [0.0, 1.923, -4.76], [-7.693, 5.77, -4.76], [-7.693, 9.616, -4.76], [0.0, 5.77, -4.76], [-3.846, 5.77, -4.76], [-5.77, 9.616, -3.4], [-1.923, 5.77, -3.4], [-5.77, 5.77, -3.4], [1.923, 1.923, -3.4], [-1.923, 1.923, -3.4], [-9.616, 7.693, -2.04], [-1.923, 7.693, -2.04], [-5.77, 7.693, -2.04], [1.923, 3.846, -2.04], [-1.923, 3.846, -2.04], [-3.846, 7.693, -0.68], [0.0, 3.846, -0.68], [-3.846, 3.846, -0.68], [-7.693, 7.693, -0.68], [3.846, 3.846, -0.68], [-7.693, 5.77, 0.68], [0.0, 5.77, 0.68], [-3.846, 5.77, 0.68], [-7.693, 9.616, 0.68], [0.0, 1.923, 0.68], [-1.923, 5.77, 2.04], [1.923, 1.923, 2.04], [-1.923, 1.923, 2.04], [-5.77, 5.77, 2.04], [-5.77, 9.616, 2.04], [-1.923, 7.693, 3.4], [1.923, 3.846, 3.4], [-1.923, 3.846, 3.4], [-5.77, 7.693, 3.4], [-9.616, 7.693, 3.4], [0.0, 3.846, 4.76], [-7.693, 7.693, 4.76], [3.846, 3.846, 4.76], [-3.846, 3.846, 4.76], [-3.846, 7.693, 4.76], [-0.007, 5.78, 6.108], [-7.687, 9.592, 6.107], [0.023, 1.924, 6.121], [-3.872, 5.766, 6.123], [-7.715, 5.782, 6.135], [-1.934, 5.799, 7.461], [-1.924, 1.908, 7.448], [-9.584, 9.539, 7.477], [-5.796, 9.62, 7.501], [-5.788, 5.79, 7.497], [1.996, 3.81, 8.74], [-1.997, 3.858, 8.774], [-5.717, 7.705, 8.862], [-1.97, 7.714, 8.885], [-9.715, 7.648, 8.93], [0.054, 3.525, 9.972], [-7.677, 7.561, 10.139], [-3.922, 3.898, 10.281], [-0.142, 0.197, 10.357], [-3.87, 7.687, 10.406], [-1.701, 5.548, 10.949], [-7.851, 9.536, 11.339], [1.037, 4.801, 11.71], [-7.348, 5.82, 11.719], [-4.334, 5.807, 11.868], [-5.779, 9.521, 12.309], [-0.375, 2.328, 12.28], [-3.318, 3.35, 12.79], [-9.429, 9.486, 13.105], [-11.069, 7.81, 13.232], [-0.763, 4.895, 13.335], [-5.21, 7.636, 13.612], [-5.964, 4.851, 14.054], [1.854, 4.232, 14.314], [-3.106, 5.74, 14.389], [-8.292, 6.646, 14.486], [-7.301, 9.555, 14.603], [-1.491, 3.35, 14.977], [1.108, 1.196, 15.652], [-0.235, 6.331, 15.718], [-5.357, 7.599, 16.171], [-4.649, 5.029, 16.666], [-2.68, 7.07, 16.696], [0.463, 3.738, 16.746], [-7.981, 8.206, 16.85], [-5.948, 10.244, 16.871], [-1.482, 1.752, 16.832], [2.987, 3.074, 17.64], [-2.08, 4.42, 17.623], [-7.226, 5.702, 17.75], [-4.985, 3.504, 19.027], [0.05, 2.238, 19.129], [-6.39, 8.652, 19.233], [-4.291, 6.647, 19.032], [0.832, 5.251, 19.179], [-9.463, 7.897, 19.24], [-2.078, 4.385, 20.517], [3.008, 3.124, 20.582], [-7.271, 5.72, 20.605], [-2.734, 6.974, 21.344], [-1.416, 1.813, 21.56], [-7.936, 8.294, 21.617], [-4.657, 5.061, 21.33], [0.475, 3.702, 21.571], [-6.01, 10.22, 21.606], [-5.317, 7.629, 22.349], [-0.167, 6.319, 22.3], [1.08, 1.185, 22.635], [-3.028, 5.327, 23.557], [2.002, 4.142, 24.011], [-8.32, 6.751, 23.992], [-6.279, 4.794, 23.558], [-1.037, 3.32, 23.955], [-7.518, 9.801, 24.068], [-0.104, 6.284, 25.198], [1.087, 1.186, 25.669], [-5.416, 7.653, 25.243]]}}, {"contact_face": "(100)", "contact_strains_percent": [1.8, -3.6], "area_angstrom2": 103.6, "formula": "Ga18Hf51Si127", "electron_barrier_eV": 0.27, "hole_barrier_eV": 0.85, "interface_energy_J_per_m2": 0.27, "rough_electron_barriers_at_the_semiconductors_upper_and_lower_faces_from_the_field_in_its_middle_eV": [0.13, 0.41], "k_mesh": [4, 2, 1], "largest_force_eV_per_angstrom": 0.061, "relaxation_settled": true, "thickest_mixed_layer_angstrom": 1.7, "contact_atoms": 69, "contact_atoms_over_3.6_angstrom_from_the_semiconductors": 42, "structure_from_the_learned_potential": {"lattice_angstrom": [[3.846, 7.693, 0.0], [-11.539, 3.846, 0.0], [-1.331, 2.771, 37.085]], "species": ["Ga", "Ga", "Ga", "Ga", "Ga", "Ga", "Hf", "Hf", "Hf", "Hf", "Hf", "Hf", "Hf", "Hf", "Hf", "Hf", "Hf", "Hf", "Si", "Si", "Si", "Si", "Si", "Si", "Si", "Si", "Hf", "Si", "Si", "Si", "Si", "Si", "Si", "Si", "Si", "Si", "Si", "Si", "Si", "Si", "Si", "Si", "Si", "Si", "Si", "Si", "Si", "Si", "Si", "Si", "Si", "Si", "Si", "Si", "Si", "Si", "Si", "Si", "Si", "Si", "Si", "Si", "Si", "Si", "Si", "Si", "Si", "Si", "Si", "Si", "Si", "Si", "Si", "Si", "Si", "Si", "Si", "Si", "Si", "Si", "Si", "Si", "Si", "Si", "Si", "Si", "Si", "Si", "Si", "Si", "Si", "Si", "Si", "Si", "Si", "Si", "Si", "Si", "Si", "Si", "Si", "Si", "Si", "Si", "Si", "Si", "Si", "Si", "Si", "Si", "Si", "Si", "Si", "Si", "Si", "Si", "Si", "Si", "Si", "Si", "Si", "Si", "Si", "Si", "Si", "Si", "Si", "Si", "Si", "Si", "Si", "Si", "Si", "Si", "Si", "Si", "Si", "Si", "Si", "Hf", "Hf", "Si", "Si", "Si", "Si", "Si", "Si", "Si", "Hf", "Hf", "Hf", "Hf", "Hf", "Hf", "Hf", "Hf", "Hf", "Hf", "Hf", "Hf", "Ga", "Ga", "Ga", "Ga", "Ga", "Ga", "Hf", "Hf", "Hf", "Hf", "Hf", "Hf", "Hf", "Hf", "Hf", "Hf", "Hf", "Hf", "Ga", "Ga", "Ga", "Ga", "Ga", "Ga", "Hf", "Hf", "Hf", "Hf", "Hf", "Hf", "Hf", "Hf", "Hf", "Hf", "Hf", "Hf"], "cartesian_positions_angstrom": [[-5.013, 9.752, -15.159], [-1.114, 3.953, -15.114], [-6.153, 2.717, -15.106], [1.496, 4.619, -15.05], [-3.646, 3.322, -15.044], [-7.55, 9.131, -15.008], [-2.879, 5.969, -14.215], [-7.975, 4.579, -14.206], [-5.828, 7.172, -14.194], [0.666, 2.046, -14.077], [2.291, 7.215, -13.981], [-0.664, 8.448, -14.023], [-3.497, 8.96, -13.057], [-0.15, 5.47, -12.97], [-2.058, 2.506, -12.766], [-8.562, 7.672, -12.666], [-6.318, 10.268, -12.662], [-4.996, 3.835, -12.608], [-6.74, 5.8, -12.03], [-4.36, 6.61, -12.038], [-9.404, 5.134, -11.953], [-2.558, 4.883, -11.832], [-0.303, 0.526, -11.792], [0.744, 7.669, -11.736], [-7.637, 3.55, -11.691], [0.454, 3.457, -11.524], [-1.945, 7.436, -11.014], [-3.86, 1.963, -10.587], [-7.694, 9.063, -10.334], [-3.847, 9.394, -10.306], [0.152, 5.67, -10.276], [-7.76, 6.58, -10.036], [-3.902, 5.577, -9.991], [-0.114, 1.917, -9.93], [-5.727, 1.912, -8.99], [-5.781, 9.483, -8.943], [2.019, 5.742, -8.883], [-2.142, 1.985, -8.846], [-1.826, 5.82, -8.792], [-9.618, 5.757, -8.772], [-5.861, 5.838, -8.741], [-9.597, 3.754, -7.555], [1.927, 7.704, -7.541], [-5.81, 3.818, -7.538], [-1.864, 7.764, -7.469], [-1.962, 3.866, -7.467], [1.904, 3.862, -7.443], [-5.73, 7.72, -7.393], [0.013, 0.002, -6.166], [-0.023, 3.852, -6.107], [-7.709, 3.81, -6.143], [-7.696, 7.696, -6.099], [0.05, 7.69, -6.12], [-3.894, 3.863, -6.133], [-3.794, 7.706, -6.101], [0.0, 1.923, -4.76], [0.0, 5.77, -4.76], [-7.693, 5.77, -4.76], [-7.693, 9.616, -4.76], [-3.846, 1.923, -4.76], [-3.846, 5.77, -4.76], [-3.846, 9.616, -4.76], [-5.77, 9.616, -3.4], [-9.616, 5.77, -3.4], [-5.77, 1.923, -3.4], [-5.77, 5.77, -3.4], [1.923, 5.77, -3.4], [-1.923, 1.923, -3.4], [-1.923, 5.77, -3.4], [-9.616, 3.846, -2.04], [-9.616, 7.693, -2.04], [-5.77, 3.846, -2.04], [-5.77, 7.693, -2.04], [1.923, 7.693, -2.04], [-1.923, 3.846, -2.04], [-1.923, 7.693, -2.04], [-3.846, 7.693, -0.68], [-7.693, 3.846, -0.68], [0.0, 7.693, -0.68], [-3.846, 3.846, -0.68], [-7.693, 7.693, -0.68], [0.0, 0.0, -0.68], [0.0, 3.846, -0.68], [-3.846, 9.616, 0.68], [-7.693, 5.77, 0.68], [-3.846, 1.923, 0.68], [-3.846, 5.77, 0.68], [-7.693, 9.616, 0.68], [0.0, 1.923, 0.68], [0.0, 5.77, 0.68], [-1.923, 5.77, 2.04], [-5.77, 1.923, 2.04], [1.923, 5.77, 2.04], [-1.923, 1.923, 2.04], [-5.77, 5.77, 2.04], [-5.77, 9.616, 2.04], [-9.616, 5.77, 2.04], [-1.923, 7.693, 3.4], [-5.77, 3.846, 3.4], [1.923, 7.693, 3.4], [-1.923, 3.846, 3.4], [-5.77, 7.693, 3.4], [-9.616, 3.846, 3.4], [-9.616, 7.693, 3.4], [0.0, 3.846, 4.76], [0.0, 7.693, 4.76], [-7.693, 7.693, 4.76], [0.0, 0.0, 4.76], [-3.846, 3.846, 4.76], [-3.846, 7.693, 4.76], [-7.693, 3.846, 4.76], [-0.019, 5.777, 6.136], [-3.858, 1.911, 6.11], [-7.711, 9.61, 6.134], [0.002, 1.915, 6.116], [-3.813, 5.796, 6.127], [-3.85, 9.593, 6.136], [-7.702, 5.78, 6.087], [-5.783, 5.81, 7.41], [-9.598, 5.76, 7.458], [-1.93, 1.935, 7.458], [-1.921, 9.568, 7.482], [-5.795, 9.53, 7.492], [1.906, 5.8, 7.502], [-1.908, 5.842, 7.539], [-5.742, 3.878, 8.675], [-9.613, 3.802, 8.768], [-1.928, 3.86, 8.787], [-9.563, 7.679, 8.832], [1.891, 7.756, 8.882], [-5.796, 7.59, 8.94], [-1.864, 7.74, 8.995], [-7.59, 3.618, 10.031], [-3.881, 3.913, 10.043], [-0.008, 3.775, 10.088], [-11.501, 3.88, 10.214], [-3.802, 7.587, 10.35], [-7.779, 7.357, 10.368], [0.035, 7.852, 10.462], [1.881, 5.831, 10.839], [-5.67, 9.558, 10.847], [-3.663, 5.544, 11.62], [-0.164, 2.003, 11.625], [-4.421, 2.508, 11.794], [-3.084, 9.898, 11.935], [-8.666, 4.18, 12.008], [-7.709, 8.717, 12.279], [0.317, 4.331, 12.368], [-1.126, 6.437, 12.674], [-6.133, 4.796, 12.888], [-2.577, 0.919, 12.879], [-7.316, 11.287, 12.923], [-9.105, 6.523, 12.952], [-4.083, 7.653, 13.09], [-3.253, 4.129, 13.993], [1.942, 5.533, 14.129], [-1.623, 9.328, 14.152], [-8.318, 2.868, 14.268], [-0.458, 2.774, 14.287], [-6.683, 8.03, 14.488], [0.106, 7.365, 15.129], [-2.423, 6.715, 15.15], [-7.565, 5.482, 15.215], [-4.966, 6.023, 15.207], [-10.086, 4.852, 15.218], [2.674, 7.985, 15.232], [-0.714, 4.86, 16.302], [-7.084, 10.052, 16.364], [-5.803, 3.572, 16.265], [-2.913, 2.24, 16.25], [-9.334, 7.37, 16.293], [-4.16, 8.602, 16.338], [-3.519, 5.447, 17.537], [1.567, 6.706, 17.522], [-8.652, 4.171, 17.561], [-1.322, 8.03, 17.508], [-0.074, 1.636, 17.535], [-6.431, 6.773, 17.569], [-3.043, 9.947, 18.584], [-1.807, 3.534, 18.587], [-8.208, 8.665, 18.57], [-5.624, 9.321, 18.622], [-4.343, 2.89, 18.599], [0.763, 4.17, 18.596], [-3.893, 7.402, 19.654], [-2.622, 0.982, 19.669], [-9.01, 6.139, 19.662], [-6.071, 4.802, 19.648], [-0.961, 6.082, 19.654], [-7.417, 11.205, 19.646], [-6.738, 7.968, 20.851], [-1.599, 9.282, 20.919], [-0.358, 2.86, 20.878], [-8.366, 2.99, 20.842], [-3.235, 4.211, 20.935], [1.872, 5.519, 20.872]]}, "structure_relaxed_in_r2scan": {"lattice_angstrom": [[3.846, 7.693, 0.0], [-11.539, 3.846, 0.0], [-1.335, 2.773, 37.075]], "species": ["Ga", "Ga", "Ga", "Ga", "Ga", "Ga", "Hf", "Hf", "Hf", "Hf", "Hf", "Hf", "Hf", "Hf", "Hf", "Hf", "Hf", "Hf", "Si", "Si", "Si", "Si", "Si", "Si", "Si", "Si", "Hf", "Si", "Si", "Si", "Si", "Si", "Si", "Si", "Si", "Si", "Si", "Si", "Si", "Si", "Si", "Si", "Si", "Si", "Si", "Si", "Si", "Si", "Si", "Si", "Si", "Si", "Si", "Si", "Si", "Si", "Si", "Si", "Si", "Si", "Si", "Si", "Si", "Si", "Si", "Si", "Si", "Si", "Si", "Si", "Si", "Si", "Si", "Si", "Si", "Si", "Si", "Si", "Si", "Si", "Si", "Si", "Si", "Si", "Si", "Si", "Si", "Si", "Si", "Si", "Si", "Si", "Si", "Si", "Si", "Si", "Si", "Si", "Si", "Si", "Si", "Si", "Si", "Si", "Si", "Si", "Si", "Si", "Si", "Si", "Si", "Si", "Si", "Si", "Si", "Si", "Si", "Si", "Si", "Si", "Si", "Si", "Si", "Si", "Si", "Si", "Si", "Si", "Si", "Si", "Si", "Si", "Si", "Si", "Si", "Si", "Si", "Si", "Si", "Hf", "Hf", "Si", "Si", "Si", "Si", "Si", "Si", "Si", "Hf", "Hf", "Hf", "Hf", "Hf", "Hf", "Hf", "Hf", "Hf", "Hf", "Hf", "Hf", "Ga", "Ga", "Ga", "Ga", "Ga", "Ga", "Hf", "Hf", "Hf", "Hf", "Hf", "Hf", "Hf", "Hf", "Hf", "Hf", "Hf", "Hf", "Ga", "Ga", "Ga", "Ga", "Ga", "Ga", "Hf", "Hf", "Hf", "Hf", "Hf", "Hf", "Hf", "Hf", "Hf", "Hf", "Hf", "Hf"], "cartesian_positions_angstrom": [[-5.005, 9.751, -15.168], [-1.132, 3.947, -15.106], [-6.162, 2.693, -15.124], [1.471, 4.618, -15.053], [-3.654, 3.304, -15.028], [-7.558, 9.133, -15.011], [-2.88, 5.959, -14.178], [-7.968, 4.566, -14.194], [-5.836, 7.197, -14.179], [0.658, 2.049, -14.13], [2.262, 7.188, -13.972], [-0.67, 8.418, -13.995], [-3.492, 8.984, -13.033], [-0.187, 5.431, -12.947], [-2.052, 2.501, -12.768], [-8.597, 7.71, -12.701], [-6.314, 10.214, -12.655], [-5.068, 3.879, -12.7], [-6.755, 5.844, -12.052], [-4.354, 6.638, -12.028], [-9.415, 5.155, -11.992], [-2.64, 4.838, -11.784], [-0.278, 0.558, -11.833], [0.743, 7.636, -11.737], [-7.643, 3.571, -11.675], [0.432, 3.38, -11.552], [-1.946, 7.408, -10.969], [-3.972, 1.956, -10.706], [-7.708, 9.013, -10.301], [-3.866, 9.384, -10.326], [0.142, 5.679, -10.28], [-7.767, 6.564, -10.025], [-3.854, 5.647, -9.935], [-0.11, 1.874, -9.905], [-5.74, 1.925, -8.996], [-5.778, 9.483, -8.944], [1.999, 5.728, -8.872], [-2.195, 1.978, -8.907], [-1.806, 5.811, -8.722], [-9.615, 5.762, -8.739], [-5.853, 5.83, -8.735], [-9.594, 3.751, -7.543], [1.91, 7.711, -7.553], [-5.806, 3.82, -7.53], [-1.848, 7.771, -7.463], [-1.964, 3.831, -7.474], [1.897, 3.861, -7.418], [-5.724, 7.715, -7.391], [0.002, 0.006, -6.172], [-0.036, 3.845, -6.1], [-7.706, 3.805, -6.136], [-7.692, 7.698, -6.098], [0.054, 7.693, -6.11], [-3.886, 3.861, -6.132], [-3.789, 7.708, -6.099], [0.0, 1.923, -4.76], [0.0, 5.77, -4.76], [-7.693, 5.77, -4.76], [-7.693, 9.616, -4.76], [-3.846, 1.923, -4.76], [-3.846, 5.77, -4.76], [-3.846, 9.616, -4.76], [-5.77, 9.616, -3.4], [-9.616, 5.77, -3.4], [-5.77, 1.923, -3.4], [-5.77, 5.77, -3.4], [1.923, 5.77, -3.4], [-1.923, 1.923, -3.4], [-1.923, 5.77, -3.4], [-9.616, 3.846, -2.04], [-9.616, 7.693, -2.04], [-5.77, 3.846, -2.04], [-5.77, 7.693, -2.04], [1.923, 7.693, -2.04], [-1.923, 3.846, -2.04], [-1.923, 7.693, -2.04], [-3.846, 7.693, -0.68], [-7.693, 3.846, -0.68], [0.0, 7.693, -0.68], [-3.846, 3.846, -0.68], [-7.693, 7.693, -0.68], [0.0, 0.0, -0.68], [0.0, 3.846, -0.68], [-3.846, 9.616, 0.68], [-7.693, 5.77, 0.68], [-3.846, 1.923, 0.68], [-3.846, 5.77, 0.68], [-7.693, 9.616, 0.68], [0.0, 1.923, 0.68], [0.0, 5.77, 0.68], [-1.923, 5.77, 2.04], [-5.77, 1.923, 2.04], [1.923, 5.77, 2.04], [-1.923, 1.923, 2.04], [-5.77, 5.77, 2.04], [-5.77, 9.616, 2.04], [-9.616, 5.77, 2.04], [-1.923, 7.693, 3.4], [-5.77, 3.846, 3.4], [1.923, 7.693, 3.4], [-1.923, 3.846, 3.4], [-5.77, 7.693, 3.4], [-9.616, 3.846, 3.4], [-9.616, 7.693, 3.4], [0.0, 3.846, 4.76], [0.0, 7.693, 4.76], [-7.693, 7.693, 4.76], [0.0, 0.0, 4.76], [-3.846, 3.846, 4.76], [-3.846, 7.693, 4.76], [-7.693, 3.846, 4.76], [-0.01, 5.776, 6.145], [-3.856, 1.913, 6.114], [-7.704, 9.606, 6.128], [-0.01, 1.919, 6.112], [-3.795, 5.794, 6.124], [-3.854, 9.594, 6.145], [-7.699, 5.78, 6.082], [-5.77, 5.807, 7.386], [-9.605, 5.8, 7.438], [-1.93, 1.943, 7.466], [-1.919, 9.571, 7.49], [-5.799, 9.542, 7.507], [1.927, 5.803, 7.499], [-1.901, 5.842, 7.558], [-5.719, 3.893, 8.668], [-9.637, 3.852, 8.72], [-1.927, 3.859, 8.819], [-9.548, 7.689, 8.832], [1.924, 7.752, 8.87], [-5.781, 7.553, 8.937], [-1.852, 7.742, 9.021], [-7.587, 3.653, 9.997], [-3.886, 3.892, 10.085], [0.016, 3.789, 10.117], [-11.509, 3.905, 10.229], [-3.808, 7.582, 10.356], [-7.74, 7.323, 10.363], [0.093, 7.85, 10.438], [1.98, 5.81, 10.883], [-5.678, 9.637, 10.717], [-3.691, 5.566, 11.644], [-0.156, 2.029, 11.685], [-4.459, 2.389, 11.732], [-3.154, 9.952, 11.95], [-8.64, 4.219, 11.974], [-7.516, 8.625, 12.299], [0.355, 4.351, 12.394], [-1.139, 6.466, 12.67], [-6.151, 4.859, 12.926], [-2.581, 0.87, 12.886], [-7.283, 11.268, 12.923], [-9.096, 6.516, 13.013], [-4.185, 7.695, 13.071], [-3.294, 4.138, 13.97], [2.008, 5.56, 14.101], [-1.633, 9.332, 14.122], [-8.324, 2.921, 14.272], [-0.471, 2.802, 14.295], [-6.73, 8.018, 14.617], [0.102, 7.356, 15.124], [-2.461, 6.736, 15.114], [-7.598, 5.479, 15.257], [-4.972, 6.032, 15.216], [-10.106, 4.876, 15.233], [2.681, 8.012, 15.24], [-0.724, 4.904, 16.314], [-7.095, 10.081, 16.388], [-5.81, 3.581, 16.248], [-2.939, 2.264, 16.203], [-9.355, 7.395, 16.295], [-4.17, 8.63, 16.344], [-3.549, 5.444, 17.545], [1.544, 6.704, 17.542], [-8.686, 4.145, 17.57], [-1.305, 8.044, 17.504], [-0.079, 1.652, 17.527], [-6.424, 6.787, 17.584], [-3.048, 9.948, 18.579], [-1.822, 3.542, 18.569], [-8.216, 8.665, 18.593], [-5.642, 9.319, 18.648], [-4.352, 2.893, 18.578], [0.747, 4.176, 18.604], [-3.881, 7.423, 19.653], [-2.618, 1.014, 19.664], [-9.003, 6.147, 19.652], [-6.095, 4.79, 19.635], [-0.994, 6.084, 19.644], [-7.45, 11.207, 19.643], [-6.748, 7.961, 20.884], [-1.622, 9.276, 20.917], [-0.378, 2.845, 20.874], [-8.351, 2.981, 20.859], [-3.234, 4.207, 20.928], [1.868, 5.514, 20.886]]}}], "notes_on_the_results": {"notes": ["at electron barriers under 0.11 eV the Fermi level is inside r²SCAN's own conduction band, whose electrons may hold the barrier up", "in all of its cells the two crystals have mixed, so the interface isn't abrupt: the barrier there is that of the mixed layer found, and not of the contact's own crystal and face, and the interface energy includes the heat of that reaction, as far as this thin cell and short search let it go", "the search could add or remove atoms at the chemical potentials given, as if from a reservoir, and the interface energy includes what that gained; had the two crystals been their only source, with pure elements left over, the same cells would give 0.49 J/m², or less if those elements reacted in turn"]}, "run_times": ["structure search with the learned potential PET-MAD, 5 runs (146 to 196 atoms): 739 to 1,262 s each on 16 vCPUs (AMD EPYC).", "r²SCAN relaxation in our DFT code, 3 runs (153 to 196 atoms): 261 to 1,031 s each on 16 vCPUs (AMD EPYC, Intel Xeon).", "r²SCAN single point in our DFT code (153 atoms): 1,135 s on 16 vCPUs (AMD EPYC).", "r²SCAN single point in our DFT code, 2 runs (156 to 196 atoms): 202 to 231 s each on 16 vCPUs (AMD EPYC)."]}